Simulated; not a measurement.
{"formula": "CmSi2", "space_group": "I4_1/amd", "property": "optical response and colour of a metal", "method": {"name": "r²SCAN", "program": "dft", "known_error": "In our tests on 21 metals, its reflectance near 633 nm missed the measured one by 4 percentage points in the median, but by 19 to 28 in copper, TiN and AuAl₂, and in an earlier test by 38 in VN."}, "notes": ["The spectrum is that of independent particles, without local fields or spin–orbit coupling. The free electrons' damping isn't calculated, but taken as 0.1 eV. The transitions between bands are smeared by 0.1 eV, and their lifetimes, which would smooth peaks and dips, are left out.", "A reflectance is a flat surface's at normal incidence, and the colour is that of its mirror reflection in daylight. They and ε are means over polarisations. The film is free-standing and has that mean ε, and the sunlight is AM1.5G. The sphere is far smaller than the wavelength, and a value for a range is a mean over photon energy.", "The lowest plasmon is taken as the first energy at which ε₁ rises through zero with an ε₂ under 2, or under 5 if that zero is sharp. The strongest peak of energy loss can lie far higher. Over 8 eV ε₁ often grazes zero, so the plasmon can be many eV wide, and another zero could have counted. Its energy hasn't been tested against measurement.", "The remaining notes are on the crystal's structure and ground state.", "A real form can lie above another if it is made at high pressure or temperature. DFT can also misrank two forms, as r²SCAN puts rutile above anatase, and hcp Co above bcc.", "Nearly all the compounds of Cm from which the hull is built are copies of like elements' compounds, so a missing competing phase is likelier than usual.", "r²SCAN can choose the wrong magnetic order in a metal."], "caution": "Some of these results are doubtful; see the notes after them.", "values": {"unscreened_plasma_energy_of_free_electrons_eV": 3.97, "least_unscreened_plasma_energy_over_polarisations_eV": 3.59, "polarisation_of_plasmon_and_onset": "along c", "lowest_plasmon_eV": 16.04, "interband_onset_eV": null, "reflectance_percent": {"450 nm": 49, "550 nm": 54, "633 nm": 59, "650 nm": 60}, "permittivity_at_633_nm": {"ε1": -5.5, "ε2": 18}, "interband_ε2": {"0.5 eV": 95, "0.75 eV": 75, "1 eV": 50, "1.25 eV": 36, "1.5 eV": 27, "2 eV": 18, "3 eV": 16, "5 eV": 11}, "plasmonic_quality_−ε1/ε2_at_633_nm": 0.31, "colour_CIELAB": {"L*": 79, "a*": 3, "b*": 5, "C*": 6}, "sunlight_absorbed_by_an_opaque_piece_percent": 37, "daylight_through_a_10_nm_film_percent": 27, "width_of_hyperbolic_range_eV": 0.0, "absorption_of_a_small_sphere_in_water_um2_per_um3": {"400 to 700 nm": 15, "700 to 1350 nm": 4.3}, "mean_interband_ε2_from_800_to_2500_nm": 54}, "structure": {"origin_choice": 2, "cell": {"a": 4.06, "c": 14.115}, "sites": [["Cm", "4a", 0, 0.75, 0.125], ["Si", "8e", 0, 0.25, 0.2917]], "relaxed_in": "r²SCAN", "starting_structure": "a measured one from the Crystallography Open Database"}, "ground_state": {"method": "r²SCAN", "program": "dft", "energy_above_hull_meV_per_atom": 16, "magnetic_order": "antiferromagnetic"}, "notes_on_the_results": {"notes": ["The free electrons' plasma energy is 3.97 eV (3.7 across c and 4.4 along c). The plasmon is given for light polarised along c, where the crystal conducts best. With the transitions between bands, the lowest plasmon lies at 16.04 eV, where that polarisation's ε₁ rises through zero and ε₂, with the free electrons' part, is 0.29.", "For light polarised along c, the ε₂ of the transitions between bands is already over 1 at 0.3 eV, the lowest energy that is looked at, so no onset is given. A clear window, in which it stays under 1 just above the plasmon, is looked for only where the plasmon lies under 5 eV.", "At 633 nm, by axis, ε is −2.7 + 19i across c and −11 + 17i along c. Depending on the polarisation, it reflects 56% across c and 67% along c, a contrast of 11 points.", "The absorption of a small sphere of it in water has no strong, clear peak between 0.5 and 5 eV, but rises to 50 μm² per μm³ by 5 eV. The sphere's plasmon needs ε₁ near −3.5 and a small ε₂.", "From 2.37 eV to 3.16 eV, ε₁ is negative for one polarisation and positive for another. But to count as hyperbolic it has to be larger in size than ε₂ in both, and no such range is 0.05 eV wide. Within that stretch it comes nearest at 2.84 eV, where ε is 2.4 + 16i across c and −3.5 + 15i along c.", "These are the figures of the magnetic order that is given, and can change much with that order. The plasma energy and colour can be far off if the moments are false. Correlation, which makes the electrons of a narrow f band heavier, is left out, so the real plasma energies are probably lower. Its magnetic order, with its orbitals, has less symmetry than the structure, and so adds to any difference between polarisations. Domains, or warmth, would average that part out. r²SCAN misplaces the f levels of Cm, so the transitions from or to them are unreliable.", "The remaining notes are on the crystal's structure and ground state.", "Its volume ends 8% larger than in the measured structure from which it began, which is beyond the usual error.", "Another structure of this formula, one built by analogy with a form of GdSi₂, in space group P6/mmm, lies 16 meV per atom below the crystal.", "In its magnetic order, a distortion strains the crystal by up to 1.4% and shifts atoms by up to 0.03 Å, which is averaged out in the structure that is given."]}, "run_times": {"this_property": ["r²SCAN single point with independent-particle optics (12 atoms, 432 k-points, 116 empty bands, spin-polarised): 49 min on 16 vCPUs (AMD EPYC)."]}}